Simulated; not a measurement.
{"formula": "Y2Ir2O7", "space_group": "Fd-3m", "property": "band gap", "method": {"name": "HSE06, without phonons or spin–orbit coupling", "program": "dft"}, "notes": ["HSE06 exaggerates a metal's splitting of the spins, and can make a half-metal of one that really has no such gap, or no moments.", "The calculation keeps the crystal's symmetry, so it could miss a gap that needs orbitals or charges to order, or atoms to pair.", "Spin–orbit coupling, which is left out, can open a gap in a partly filled 4d or 5d shell.", "An atomic sphere holds only a third to three quarters of a 4d or 5d ion's spin.", "The remaining notes are on the crystal's structure and ground state.", "Without a U, r²SCAN can turn an insulating oxide or halide with moments into a metal.", "The magnetic orders were compared without spin–orbit coupling, which is strong on Ir, and can change which is lowest.", "r²SCAN can give a metal moments that are too large, or that the real one lacks, and can choose the wrong order."], "caution": "Some of these results are doubtful; see the notes after them.", "structure": {"origin_choice": 2, "cell": {"a": 10.164}, "sites": [["Y", "16c", 0, 0, 0], ["Ir", "16d", 0.5, 0.5, 0.5], ["O", "8a", 0.125, 0.125, 0.125], ["O", "48f", 0.4128, 0.125, 0.125]], "relaxed_in": "r²SCAN", "starting_structure": "a calculated one from the Materials Project"}, "values": {"band_gap_eV": 0.0, "gap_of_one_spin_eV": 3.73, "sizes_of_the_largest_moments_within_atomic_spheres_μB": {"Ir": 0.52}}, "measured": ["Measured: band gap 0.4 eV (optical conductivity at low temperature)."], "ground_state": {"method": "r²SCAN", "program": "dft", "energy_above_hull_meV_per_atom": 0, "band_gap_eV": 0.0, "band_gap_with_spin_orbit_eV": 0.0, "magnetic_order": "ferromagnetic"}, "notes_on_the_results": {"notes": ["It is a half-metal in HSE06: the majority spin has a gap of 3.73 eV, with the Fermi level about 0.8 eV above the gap's lower edge.", "In r²SCAN it is a half-metal too.", "The remaining notes are on the crystal's structure and ground state.", "The Ir ions lie on a symmetry axis and, by a rough count from the net moment, may have their d level partly filled, and no run started from a Jahn–Teller distortion that alternates from ion to ion. So r²SCAN could have missed a gap that needs such a distortion, or an order of the orbitals or charges.", "Spin–orbit coupling takes the ground state's density of states at the Fermi level from 0.25 to 0.39 per eV per atom.", "Spin–orbit coupling takes the ground state's largest spin moment from 0.50 to 0.26 μB."], "on_the_method": {"known_error": "In our tests HSE06 and r²SCAN disagreed on which magnets are half-metals, as on Co₂MnSi and Co₂FeSi, and we have no test of one spin's gap against measurement."}}, "run_times": {"this_property": ["HSE06 single point with band energies (22 atoms, 4×4×4 k-mesh, bands at 4 k-points, spin-polarised): 2.7 min on 16 vCPUs (AMD EPYC).", "PBEsol+U single point (22 atoms, 2×2×2 k-mesh, spin-polarised): 26 s on 4 vCPUs (Intel Xeon).", "HSE06 single point (22 atoms, 4×4×4 k-mesh, spin-polarised): 90 s on 16 vCPUs (Intel Xeon).", "Together these used 69 vCPU-minutes."]}}